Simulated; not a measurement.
{"formula": "La2PdCu3Ge4", "space_group": "P-4m2", "property": "Bader charges", "method": {"name": "r²SCAN, with Bader's analysis of the density", "program": "our DFT code", "known_error": "In our tests on over 100 crystals, our DFT code's and VASP's mean charges of an element differed by 0.01 e in the median, and by about 0.3 e at most, in perchlorates, where our DFT code's match a calculation with all the electrons."}, "notes": ["Sites are numbered by element in the order of the structure's list, and are given only where an element's atoms differ by 0.05 e or more.", "A Bader charge is not an oxidation state: in a salt it's usually smaller, and in an alloy it also counts how the atoms share the space.", "Our own script averages the atoms' charges, and gives any maximum of the density on a bond between two like atoms of a non-metal or metalloid to those atoms.", "Electrons between the atoms, as in an electride, count as an atom's unless the density has a maximum there."], "structure": {"cell": {"a": 4.298, "c": 10.006}, "sites": [["La", "2g", 0, 0.5, 0.2519], ["Pd", "1a", 0, 0, 0], ["Cu", "1b", 0.5, 0.5, 0], ["Cu", "2g", 0, 0.5, 0.6243], ["Ge", "1c", 0.5, 0.5, 0.5], ["Ge", "1d", 0, 0, 0.5], ["Ge", "2g", 0, 0.5, 0.8685]], "relaxed_in": "r²SCAN", "starting_structure": "a calculated one from the Alexandria database"}, "values": {"mean_charges_e": {"La": 1.56, "Pd": -0.69, "Cu": -0.26, "Ge": -0.41}, "charges_of_unlike_sites_e": {"Cu1": -0.14, "Cu2": -0.32}, "mean_basin_volumes_Å3": {"La": 21.5, "Pd": 19.7, "Cu": 14.9, "Ge": 19.3}}, "ground_state": {"method": "r²SCAN", "program": "our DFT code", "energy_above_hull_meV_per_atom": 36, "magnetic_order": "none"}, "run_times": {"this_property": ["Our DFT code, r²SCAN single point with Bader charges (10 atoms, 486 k-points): 61 s on 4 vCPUs (AMD EPYC)."]}}